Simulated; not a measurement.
{"formula": "Cs3Sb2Cl9", "space_group": "P-3m1", "property": "Raman spectrum", "method": {"name": "harmonic modes at Γ, from force constants by displacements in r²SCAN+rVV10, and Born charges and Raman tensors by perturbation theory in r²SCAN, with Placzek's formula for a powder's areas at 532 nm and 300 K, off resonance", "program": "The DFT code, with our own scripts for the modes, their symmetries and their areas", "known_error": "In our tests on 40 insulators, half of 110 measured Raman lines were met within 1.4%, and nine in ten within 7%; the line of largest area was the one that is measured strongest in 8 of 10 crystals (whose spectra we took from memory), and no efficiency was set against a measured one."}, "notes": ["Strongest means of largest area. Widths aren't calculated, and a narrow line may stand taller.", "Only a few kinds of bond are examined in naming a mode's motion, so it may also stretch others.", "The values leave out spin–orbit coupling.", "The remaining notes are on the crystal's structure and ground state.", "The gap of a halide in r²SCAN+rVV10 is typically 25 to 35% too narrow, by our tests.", "With spin–orbit coupling a gap in r²SCAN+rVV10 is usually too narrow, so it needn't be nearer the real one than the gap without."], "caution": "Some of these results are doubtful; see the notes after them.", "values": {"lines_allowed_by_symmetry": 9, "strongest_line_cm-1": 248, "strongest_line_percent_of_area": 33, "strongest_line_efficiency_1e-9_per_cm_per_sr": 800, "total_efficiency_1e-9_per_cm_per_sr": 2400, "lines": [{"frequency_cm-1": 41, "symmetry": "Eg", "area_percent_of_strongest": null, "kinetic_energy_and_motion": "Cs 76%, Cl 18%"}, {"frequency_cm-1": 47, "symmetry": "A1g", "area_percent_of_strongest": null, "kinetic_energy_and_motion": "Cs 93%"}, {"frequency_cm-1": 55, "symmetry": "Eg", "area_percent_of_strongest": 6, "kinetic_energy_and_motion": "Cl 72%, Cs 21%"}, {"frequency_cm-1": 93, "symmetry": "A1g", "area_percent_of_strongest": 47, "kinetic_energy_and_motion": "Cl 53%, Sb 40%"}, {"frequency_cm-1": 103, "symmetry": "Eg", "area_percent_of_strongest": 39, "kinetic_energy_and_motion": "Cl 55%, Sb 43%"}, {"frequency_cm-1": 124, "symmetry": "Eg", "area_percent_of_strongest": 23, "kinetic_energy_and_motion": "Cl 80%, Sb 19%"}, {"frequency_cm-1": 143, "symmetry": "A1g", "area_percent_of_strongest": 4, "kinetic_energy_and_motion": "Cl 64%, Sb 35%"}, {"frequency_cm-1": 248, "symmetry": "Eg", "area_percent_of_strongest": 100, "kinetic_energy_and_motion": "Cl 74%, Sb 26%; stretches Sb–Cl"}, {"frequency_cm-1": 300, "symmetry": "A1g", "area_percent_of_strongest": 81, "kinetic_energy_and_motion": "Cl 80%, Sb 20%; stretches Sb–Cl"}], "optical_modes_by_where_symmetry_allows_them": {"Raman": "4A1g + 5Eg", "infrared": "6A2u + 8Eu", "neither Raman nor infrared": "2A1u + A2g"}, "mean_electronic_permittivity": 3.58}, "structure": {"cell": {"a": 7.497, "c": 9.232}, "sites": [["Cs", "1a", 0, 0, 0], ["Cs", "2d", "1/3", "2/3", 0.3311], ["Sb", "2d", "1/3", "2/3", 0.8094], ["Cl", "3e", 0.5, 0, 0], ["Cl", "6i", 0.1714, 0.8286, 0.6611]], "relaxed_in": "r²SCAN+rVV10", "starting_structure": "a measured one from the Crystallography Open Database"}, "ground_state": {"method": "r²SCAN+rVV10", "program": "dft", "energy_above_hull_meV_per_atom": 0, "magnetic_order": "none"}, "notes_on_the_results": {"notes": ["Its lines under 50 cm⁻¹ aren't counted among the strongest, in the shares or in the efficiencies. They lie close to the laser's own line, and their areas go nearly as the inverse square of an unsure frequency. As calculated, and in percent of the strongest line above 50 cm⁻¹, those areas are 12 at 41 and 20 at 47 cm⁻¹.", "The line at 300 cm⁻¹ is 81% as strong as the strongest, so a small error could make them change places.", "For the three strongest lines above 50 cm⁻¹, the sites with at least 15% of the kinetic energy are: Cl2 (74%) and Sb (26%) in the Eg line at 248 cm⁻¹; Cl2 (80%) and Sb (20%) in the A1g line at 300 cm⁻¹; Cl2 (53%) and Sb (40%) in the A1g line at 93 cm⁻¹. An element's sites are numbered in the structure's order.", "With a least direct gap of only 2.53 eV in r²SCAN+rVV10, the Raman strengths are rough, and in our test a gap of 1.2 eV gave ZnO the wrong strongest line. They grow fast as a gap narrows, so any error in the gap shows in them, and a laser of 2.33 eV that is near the real gap, or above it, gives other strengths, by resonance.", "A separate calculation of its harmonic spectrum, by frozen waves, found no imaginary mode at its own wavevectors.", "The remaining notes are on the crystal's structure and ground state.", "The crystal's relaxation began in space group P321 with 14 atoms in the primitive cell, and ended within 0.03 Å of the higher symmetry of space group P-3m1."]}, "run_times": {"this_property": ["r²SCAN+rVV10 finite-difference Γ-point phonons with their ground state (14 atoms, 36 k-points): 2.0 min on 16 vCPUs (Intel Xeon).", "r²SCAN DFPT permittivity and Born charges with their ground state (14 atoms, 36 k-points, further k-points of its own for the field's response): 32 s on 16 vCPUs (AMD EPYC).", "r²SCAN DFPT Raman tensors and χ⁽²⁾ with their ground state (14 atoms, 3×3×3 k-mesh, 4×4×4 k-mesh for the density and further k-points of its own for the field's response): 89 s on 16 vCPUs (AMD EPYC).", "Together these used 64 vCPU-minutes."]}}